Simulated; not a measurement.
{"formula": "GdY2SbO7", "space_group": "Cmcm", "property": "orbital make-up of the electronic states", "method": {"name": "r²SCAN, with Löwdin's projections of the states", "program": "our DFT code", "known_error": "In our tests on 61 crystals, our DFT code and VASP agreed within 0.05 eV on a centre and 1 point on a share nine times in ten, but another choice of orbitals often changes a share by 10 to 60% of itself, and typically moves a centre by 0.1 eV, or by 0.3 for an early metal's d and 0.7 for a metal's p."}, "notes": ["Our DFT code projects the states on free atoms' orbitals, made orthogonal by Löwdin's method, and our own script averages over energy, so counts and shares are approximate.", "A shell's centre is the mean energy of the middle 80% of its filled states, over all its element's atoms, and its marks are the means around their 10% and 90% points. Its count includes its share of the bonds, so a formally empty shell has one too.", "What a shell has below the lowest energy that is counted, as in the 2s bands of N, O and F, is left out, so its count can be short.", "r²SCAN puts Gd's filled 4f states about 3 eV too high, and its empty ones too low.", "Energies are from the valence-band top, and states are counted down to −12 eV, or −17 for Sb 5s. A shell may have gaps between its marks, so its centre is a mean and needn't be a level. Weight in a distant band can pull a mark far out, and the centre too.", "The shares of the highest filled and the lowest empty state are means over any states that are degenerate with them. Those within 0.3 eV can differ, since a flatter band nearby can outweigh that state.", "The rest of the states lies in shells that aren't named, such as most elements' outer s, or in no orbital, as between the atoms. Most metals' empty p shells aren't projected on, so their neighbours' counts and shares take in part of that weight.", "The d shells of Gd and Y are wide enough to take in part of the neighbours' states, so their weight in the filled states can be too high.", "These states are calculated without spin–orbit coupling, which would split Gd 4f and Sb 5p.", "The remaining notes are on the crystal's structure and ground state.", "The gap in r²SCAN is typically 20 to 30% too narrow, by our tests.", "r²SCAN can choose the wrong magnetic order, or give one to a crystal that really has none."], "structure": {"cell": {"a": 7.45, "b": 10.514, "c": 7.498}, "sites": [["Gd", "4a", 0, 0, 0], ["Y", "8g", 0.2343, 0.2655, 0.25], ["Sb", "4b", 0, 0.5, 0], ["O", "4c", 0, 0.1391, 0.25], ["O", "4c", 0, 0.4328, 0.25], ["O", "4c", 0, 0.8677, 0.25], ["O", "16h", 0.1949, 0.3751, 0.5298]], "relaxed_in": "r²SCAN", "starting_structure": "a calculated one from the Open Quantum Materials Database"}, "values": {"filled_shells": {"Gd 5d": {"electrons_per_atom": 1.1, "centre_eV": -2.25, "lower_mark_eV": -3.5, "upper_mark_eV": -1.0}, "Gd 4f": {"electrons_per_atom": 7.1, "centre_eV": -2.54, "lower_mark_eV": -2.7, "upper_mark_eV": -1.9}, "Y 4d": {"electrons_per_atom": 1.2, "centre_eV": -2.46, "lower_mark_eV": -4.4, "upper_mark_eV": -1.1}, "Sb 5s": {"electrons_per_atom": 0.7, "centre_eV": -7.86, "lower_mark_eV": -8.6, "upper_mark_eV": -5.2}, "Sb 5p": {"electrons_per_atom": 1.1, "centre_eV": -4.6, "lower_mark_eV": -6.3, "upper_mark_eV": -3.0}, "O 2p": {"electrons_per_atom": 5.0, "centre_eV": -2.06, "lower_mark_eV": -4.5, "upper_mark_eV": -0.6}}, "shares_within_0.3_eV_of_the_valence_band_top_percent": {"O 2p": 91, "Gd 4f": 4, "Y 4d": 2, "Gd 5d": 1, "the rest": 3}, "shares_within_0.3_eV_of_the_conduction_band_bottom_percent": {"Sb 5s": 29, "O 2p": 25, "Y 4d": 6, "Gd 5d": 6, "Gd 4f": 3, "the rest": 30}, "shares_of_the_highest_filled_state_percent": {"O 2p": 97, "Y 4d": 1, "the rest": 2}, "shares_of_the_lowest_empty_state_percent": {"Sb 5s": 28, "O 2p": 23, "Gd 5d": 6, "Y 4d": 5, "the rest": 38}}, "ground_state": {"method": "r²SCAN", "program": "our DFT code", "energy_above_hull_meV_per_atom": 0, "magnetic_order": "antiferromagnetic"}, "run_times": {"this_property": ["Our DFT code, r²SCAN single point with density of states (22 atoms, 4×4×4 k-mesh, 648-point k-mesh for the density of states, spin-polarised): 3.0 min on 16 vCPUs (Intel Xeon)."]}}